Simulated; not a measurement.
{"series": "A free film of a compound in the phase tetragonal (P4₂/nmc) with (110) faces, 6 layers of cations thick, at +3% biaxial strain, bare", "what_changes": "the compound", "about": "These values are gathered from the members' own records, and the series may have further members that aren't given here. A pair of members is compared in the methods that have both. The methods disagree on it if two put it in opposite orders, each by more than any stated margin, and it's otherwise too close to tell if one is within that margin. Signs are counted likewise. A percentage is null where the mean size is within the margin. Agreement between methods doesn't show that they're right.", "quantities": [{"quantity": "the mean surface energy of its two faces, in J/m²", "methods_and_checks": ["Single points, in VASP unless another code is named, on r²SCAN+rVV10 structures that the learned potential PET-MAD searched, at 0 K with static nuclei. One-shot HSE06 is HSE06's energy and levels on r²SCAN+rVV10's orbitals, without self-consistency. r²SCAN+rVV10's bare surface energies, as means over Wulff shapes, against 17 measured on oxides, nearly all by calorimetry on powders: 28% off on average (our mark is 25%), and 7 are too large in size; the changes between them are 79% off (mark 50%), and 37 of 49 go the right way. This missed our marks. The measurements disagree too: monoclinic ZrO2 has 3.45 J/m² by its heat of solution (Radha et al., 2009), and 1.93 by that of adsorbing water (Drazin and Castro, 2015). r²SCAN+rVV10's shifts of the outer atoms, against 18 from diffraction on TiO2, Al2O3, MgO and ZnO: 64% off on average (our mark is 40%), and 12 are too large in size; 16 of 18 have the right sign. This missed our marks. A search with twice the effort, from another seed, found a lower form, by over 0.02 J/m², in 0 of 40 bare films that keep their phase. The largest gain was 0.00 J/m², or 0% of their mean surface energy. The records give the forms so found, but a film with no such start may have missed as much."], "members": [{"member": "HfO2", "note": "It keeps its phase only while its symmetry is held.", "r²SCAN+rVV10": 2.465, "r²SCAN": 2.202, "PBEsol": 2.105, "LDA": 2.405, "one-shot HSE06": 2.076, "HSE06": 2.073}, {"member": "ZrO2", "note": "It keeps its phase only while its symmetry is held.", "r²SCAN+rVV10": 2.309, "r²SCAN": 2.069, "PBEsol": 1.995, "LDA": 2.288, "one-shot HSE06": 1.988, "HSE06": 1.984, "PBEsol in Quantum ESPRESSO": 2.013}, {"member": "Hf0.5Zr0.5O2", "note": "It keeps its phase only while its symmetry is held.", "r²SCAN+rVV10": 2.36, "r²SCAN": 2.11, "PBEsol": 2.03, "LDA": 2.325, "one-shot HSE06": 2.01, "HSE06": 2.007}], "agreement": {"margin": 0.02, "all methods": {"on_each_member's_sign": {"agree": 3, "disagree": 0}, "on_each_pair's_order": {"agree": 3, "disagree": 0}}, "r²SCAN against r²SCAN+rVV10": {"on_each_member's_sign": {"agree": 3, "disagree": 0}, "on_each_pair's_order": {"agree": 3, "disagree": 0}, "mean_difference": -0.251, "mean_absolute_difference_as_percent_of_the_mean_size": 10.6, "mean_absolute_difference_in_changes_between_members_as_percent_of_their_mean_size": 14.7}, "PBEsol against r²SCAN+rVV10": {"on_each_member's_sign": {"agree": 3, "disagree": 0}, "on_each_pair's_order": {"agree": 3, "disagree": 0}, "mean_difference": -0.335, "mean_absolute_difference_as_percent_of_the_mean_size": 14.1, "mean_absolute_difference_in_changes_between_members_as_percent_of_their_mean_size": 29.5}, "LDA against r²SCAN+rVV10": {"on_each_member's_sign": {"agree": 3, "disagree": 0}, "on_each_pair's_order": {"agree": 3, "disagree": 0}, "mean_difference": -0.0387, "mean_absolute_difference_as_percent_of_the_mean_size": 1.6, "mean_absolute_difference_in_changes_between_members_as_percent_of_their_mean_size": 25.0}, "one-shot HSE06 against r²SCAN+rVV10": {"on_each_member's_sign": {"agree": 3, "disagree": 0}, "on_each_pair's_order": {"agree": 3, "disagree": 0}, "mean_difference": -0.353, "mean_absolute_difference_as_percent_of_the_mean_size": 14.9, "mean_absolute_difference_in_changes_between_members_as_percent_of_their_mean_size": 43.6}, "HSE06 against r²SCAN+rVV10": {"on_each_member's_sign": {"agree": 3, "disagree": 0}, "on_each_pair's_order": {"agree": 3, "disagree": 0}, "mean_difference": -0.357, "mean_absolute_difference_as_percent_of_the_mean_size": 15.0, "mean_absolute_difference_in_changes_between_members_as_percent_of_their_mean_size": 42.9}}}, {"quantity": "the film's energy over the compound's usual crystal, in meV per cation", "methods_and_checks": ["Single points, in VASP unless another code is named, on r²SCAN+rVV10 structures that the learned potential PET-MAD searched, at 0 K with static nuclei. One-shot HSE06 is HSE06's energy and levels on r²SCAN+rVV10's orbitals, without self-consistency. r²SCAN+rVV10's bare surface energies, as means over Wulff shapes, against 17 measured on oxides, nearly all by calorimetry on powders: 28% off on average (our mark is 25%), and 7 are too large in size; the changes between them are 79% off (mark 50%), and 37 of 49 go the right way. This missed our marks. The measurements disagree too: monoclinic ZrO2 has 3.45 J/m² by its heat of solution (Radha et al., 2009), and 1.93 by that of adsorbing water (Drazin and Castro, 2015). r²SCAN+rVV10's shifts of the outer atoms, against 18 from diffraction on TiO2, Al2O3, MgO and ZnO: 64% off on average (our mark is 40%), and 12 are too large in size; 16 of 18 have the right sign. This missed our marks. A search with twice the effort, from another seed, found a lower form, by over 0.02 J/m², in 0 of 40 bare films that keep their phase. The largest gain was 0.00 J/m², or 0% of their mean surface energy. The records give the forms so found, but a film with no such start may have missed as much."], "members": [{"member": "HfO2", "note": "It keeps its phase only while its symmetry is held.", "r²SCAN+rVV10": 912.0, "r²SCAN": 839.4, "PBEsol": 813.5, "LDA": 929.1, "one-shot HSE06": 819.8, "HSE06": 818.5}, {"member": "ZrO2", "note": "It keeps its phase only while its symmetry is held.", "r²SCAN+rVV10": 806.3, "r²SCAN": 739.5, "PBEsol": 744.5, "LDA": 853.7, "one-shot HSE06": 753.2, "HSE06": 752.1}, {"member": "Hf0.5Zr0.5O2", "note": "It keeps its phase only while its symmetry is held.", "r²SCAN+rVV10": 852.1, "r²SCAN": 782.5, "PBEsol": 773.4, "LDA": 885.4, "one-shot HSE06": 780.3, "HSE06": 779.0}], "agreement": {"margin": 3.0, "all methods": {"on_each_member's_sign": {"agree": 3, "disagree": 0}, "on_each_pair's_order": {"agree": 3, "disagree": 0}}, "r²SCAN against r²SCAN+rVV10": {"on_each_member's_sign": {"agree": 3, "disagree": 0}, "on_each_pair's_order": {"agree": 3, "disagree": 0}, "mean_difference": -69.7, "mean_absolute_difference_as_percent_of_the_mean_size": 8.1, "mean_absolute_difference_in_changes_between_members_as_percent_of_their_mean_size": 5.5}, "PBEsol against r²SCAN+rVV10": {"on_each_member's_sign": {"agree": 3, "disagree": 0}, "on_each_pair's_order": {"agree": 3, "disagree": 0}, "mean_difference": -79.7, "mean_absolute_difference_as_percent_of_the_mean_size": 9.3, "mean_absolute_difference_in_changes_between_members_as_percent_of_their_mean_size": 34.7}, "LDA against r²SCAN+rVV10": {"on_each_member's_sign": {"agree": 3, "disagree": 0}, "on_each_pair's_order": {"agree": 3, "disagree": 0}, "mean_difference": 32.6, "mean_absolute_difference_as_percent_of_the_mean_size": 3.8, "mean_absolute_difference_in_changes_between_members_as_percent_of_their_mean_size": 28.7}, "one-shot HSE06 against r²SCAN+rVV10": {"on_each_member's_sign": {"agree": 3, "disagree": 0}, "on_each_pair's_order": {"agree": 3, "disagree": 0}, "mean_difference": -72.4, "mean_absolute_difference_as_percent_of_the_mean_size": 8.4, "mean_absolute_difference_in_changes_between_members_as_percent_of_their_mean_size": 37.0}, "HSE06 against r²SCAN+rVV10": {"on_each_member's_sign": {"agree": 3, "disagree": 0}, "on_each_pair's_order": {"agree": 3, "disagree": 0}, "mean_difference": -73.6, "mean_absolute_difference_as_percent_of_the_mean_size": 8.6, "mean_absolute_difference_in_changes_between_members_as_percent_of_their_mean_size": 37.2}}}, {"quantity": "the film's gap, in eV", "methods_and_checks": ["Single points, in VASP unless another code is named, on r²SCAN+rVV10 structures that the learned potential PET-MAD searched, at 0 K with static nuclei. One-shot HSE06 is HSE06's energy and levels on r²SCAN+rVV10's orbitals, without self-consistency. The crystals' ionisation energies in HSE06, one-shot or self-consistent, against 9 from photoemission on oxides and GaN: 7% off on average (our mark is 10%), and 3 are too large in size; the changes between them are 71% off (mark 50%), and 24 of 27 go the right way. This missed our marks. A search with twice the effort, from another seed, found a lower form, by over 0.02 J/m², in 0 of 40 bare films that keep their phase. The largest gain was 0.00 J/m², or 0% of their mean surface energy. The records give the forms so found, but a film with no such start may have missed as much. One-shot gaps are wider than self-consistent ones by 10% in TiO2, 32% in CeO2, and within 5% of them in our other compounds that had both."], "members": [{"member": "HfO2", "note": "It keeps its phase only while its symmetry is held.", "r²SCAN+rVV10": 3.64, "one-shot HSE06": 4.91, "HSE06": 4.77}, {"member": "ZrO2", "note": "It keeps its phase only while its symmetry is held.", "r²SCAN+rVV10": 3.28, "one-shot HSE06": 4.49, "HSE06": 4.35}, {"member": "Hf0.5Zr0.5O2", "note": "It keeps its phase only while its symmetry is held.", "r²SCAN+rVV10": 3.51, "one-shot HSE06": 4.74, "HSE06": 4.61}], "agreement": {"margin": 0.05, "all methods": {"on_each_member's_sign": {"agree": 3, "disagree": 0}, "on_each_pair's_order": {"agree": 3, "disagree": 0}}, "one-shot HSE06 against r²SCAN+rVV10": {"on_each_member's_sign": {"agree": 3, "disagree": 0}, "on_each_pair's_order": {"agree": 3, "disagree": 0}, "mean_difference": 1.24, "mean_absolute_difference_as_percent_of_the_mean_size": 35.6, "mean_absolute_difference_in_changes_between_members_as_percent_of_their_mean_size": 16.7}, "HSE06 against r²SCAN+rVV10": {"on_each_member's_sign": {"agree": 3, "disagree": 0}, "on_each_pair's_order": {"agree": 3, "disagree": 0}, "mean_difference": 1.1, "mean_absolute_difference_as_percent_of_the_mean_size": 31.6, "mean_absolute_difference_in_changes_between_members_as_percent_of_their_mean_size": 16.7}}}, {"quantity": "the crystal's ionisation energy through the film's faces, as their mean, in eV", "methods_and_checks": ["Single points, in VASP unless another code is named, on r²SCAN+rVV10 structures that the learned potential PET-MAD searched, at 0 K with static nuclei. One-shot HSE06 is HSE06's energy and levels on r²SCAN+rVV10's orbitals, without self-consistency. The crystals' ionisation energies in HSE06, one-shot or self-consistent, against 9 from photoemission on oxides and GaN: 7% off on average (our mark is 10%), and 3 are too large in size; the changes between them are 71% off (mark 50%), and 24 of 27 go the right way. This missed our marks. A search with twice the effort, from another seed, found a lower form, by over 0.02 J/m², in 0 of 40 bare films that keep their phase. The largest gain was 0.00 J/m², or 0% of their mean surface energy. The records give the forms so found, but a film with no such start may have missed as much. One-shot gaps are wider than self-consistent ones by 10% in TiO2, 32% in CeO2, and within 5% of them in our other compounds that had both."], "members": [{"member": "HfO2", "note": "It keeps its phase only while its symmetry is held.", "r²SCAN+rVV10": 7.98, "one-shot HSE06": 8.68, "HSE06": 8.67}, {"member": "ZrO2", "note": "It keeps its phase only while its symmetry is held.", "r²SCAN+rVV10": 7.85, "one-shot HSE06": 8.55, "HSE06": 8.53}, {"member": "Hf0.5Zr0.5O2", "note": "It keeps its phase only while its symmetry is held.", "r²SCAN+rVV10": 7.88, "one-shot HSE06": 8.58, "HSE06": 8.56}], "agreement": {"margin": 0.05, "all methods": {"on_each_member's_sign": {"agree": 3, "disagree": 0}, "on_each_pair's_order": {"agree": 2, "disagree": 0, "too_close_to_tell": 1}}, "one-shot HSE06 against r²SCAN+rVV10": {"on_each_member's_sign": {"agree": 3, "disagree": 0}, "on_each_pair's_order": {"agree": 2, "disagree": 0, "too_close_to_tell": 1}, "mean_difference": 0.7, "mean_absolute_difference_as_percent_of_the_mean_size": 8.9, "mean_absolute_difference_in_changes_between_members_as_percent_of_their_mean_size": 0.0}, "HSE06 against r²SCAN+rVV10": {"on_each_member's_sign": {"agree": 3, "disagree": 0}, "on_each_pair's_order": {"agree": 2, "disagree": 0, "too_close_to_tell": 1}, "mean_difference": 0.683, "mean_absolute_difference_as_percent_of_the_mean_size": 8.6, "mean_absolute_difference_in_changes_between_members_as_percent_of_their_mean_size": 7.7}}}, {"quantity": "the mean surface stress, in N/m", "methods_and_checks": ["Single points, in VASP unless another code is named, on r²SCAN+rVV10 structures that the learned potential PET-MAD searched, at 0 K with static nuclei. One-shot HSE06 is HSE06's energy and levels on r²SCAN+rVV10's orbitals, without self-consistency. It hasn't been checked against measurements. A search with twice the effort, from another seed, found a lower form, by over 0.02 J/m², in 0 of 40 bare films that keep their phase. The largest gain was 0.00 J/m², or 0% of their mean surface energy. The records give the forms so found, but a film with no such start may have missed as much."], "members": [{"member": "HfO2", "note": "It keeps its phase only while its symmetry is held.", "r²SCAN+rVV10": 5.34}, {"member": "ZrO2", "note": "It keeps its phase only while its symmetry is held.", "r²SCAN+rVV10": 5.16}, {"member": "Hf0.5Zr0.5O2", "note": "It keeps its phase only while its symmetry is held.", "r²SCAN+rVV10": 5.06}]}]}